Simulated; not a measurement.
{"formula": "CoSc2RhTe2", "space_group": "Pm", "property": "Bader charges", "method": {"name": "r²SCAN, with Bader's analysis of the density", "program": "our DFT code", "known_error": "In our tests on over 100 crystals, our DFT code's and VASP's mean charges of an element differed by 0.01 e in the median, and by about 0.3 e at most, in perchlorates, where our DFT code's match a calculation with all the electrons."}, "notes": ["Sites are numbered by element in the order of the structure's list, and are given only where an element's atoms differ by 0.05 e or more.", "A Bader charge is not an oxidation state: in a salt it's usually smaller, and in an alloy it also counts how the atoms share the space.", "Our own script averages the atoms' charges, and gives any maximum of the density on a bond between two like atoms of a non-metal or metalloid to those atoms.", "The values leave out spin–orbit coupling.", "The remaining notes are on the crystal's structure and ground state.", "r²SCAN puts the magnetic metals Cr, Fe and Co too low in energy beside many of their compounds, so this crystal's energy above the hull may be too high."], "caution": "The crystal's structure or ground state is in some doubt; see the notes after the results.", "values": {"mean_charges_e": {"Co": -0.68, "Sc": 1.52, "Rh": -1.06, "Te": -0.64}, "charges_of_unlike_sites_e": {"Sc1": 1.48, "Sc2": 1.53, "Sc3": 1.54, "Sc4": 1.52, "Sc5": 1.53, "Sc6": 1.52, "Sc7": 1.5, "Sc8": 1.53, "Te1": -0.58, "Te2": -0.64, "Te3": -0.64, "Te4": -0.72, "Te5": -0.71, "Te6": -0.72, "Te7": -0.5, "Te8": -0.64}, "mean_basin_volumes_Å3": {"Co": 16.0, "Sc": 11.3, "Rh": 21.3, "Te": 28.4}}, "structure": {"cell": {"a": 7.545, "b": 4.344, "c": 14.44, "beta": 99.85}, "sites": [["Co", "1a", 0, 0, 0], ["Co", "1a", 0.2456, 0, 0.7496], ["Co", "1a", 0.4984, 0, 0.5032], ["Co", "1b", -0.0007, 0.5, 0.5043], ["Sc", "1a", 0.1848, 0, 0.5648], ["Sc", "1a", 0.4386, 0, 0.3209], ["Sc", "1a", 0.6911, 0, 0.0628], ["Sc", "1a", 0.9392, 0, 0.813], ["Sc", "1b", 0.1843, 0.5, 0.0623], ["Sc", "1b", 0.4306, 0.5, 0.811], ["Sc", "1b", 0.6854, 0.5, 0.5632], ["Sc", "1b", 0.9398, 0.5, 0.3207], ["Rh", "1a", 0.7529, 0, 0.2562], ["Rh", "1b", 0.2496, 0.5, 0.2556], ["Rh", "1b", 0.4991, 0.5, 0.9991], ["Rh", "1b", 0.7489, 0.5, 0.7506], ["Te", "1a", 0.0611, 0, 0.1839], ["Te", "1a", 0.3008, 0, 0.9336], ["Te", "1a", 0.5496, 0, 0.6859], ["Te", "1a", 0.8141, 0, 0.447], ["Te", "1b", 0.068, 0.5, 0.687], ["Te", "1b", 0.3129, 0.5, 0.4464], ["Te", "1b", 0.5622, 0.5, 0.1898], ["Te", "1b", 0.8223, 0.5, 0.9409]], "relaxed_in": "r²SCAN", "starting_structure": "a calculated one from the Open Quantum Materials Database"}, "ground_state": {"method": "r²SCAN", "program": "our DFT code", "energy_above_hull_meV_per_atom": 107, "magnetic_order": "none"}, "notes_on_the_results": {"notes": ["The remaining notes are on the crystal's structure and ground state.", "Without spin–orbit coupling, a narrow gap in r²SCAN of a compound of Sb, Te, Hg or Tl can be too wide as well as too narrow."]}, "run_times": {"this_property": ["Our DFT code, r²SCAN single point with Bader charges (24 atoms, 80 k-points): 78 s on 16 vCPUs (Intel Xeon)."]}}